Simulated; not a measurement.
{"subject": "A substitution in water: the Si–O bond of C=C(C)C(=O)OC[Si:1](C)(C)[O:2]CC, attacked in water by H₃O⁺ (hydrolysis), with 3 further water molecules", "context": "The etchant is met in acid baths. Clusters and etchants are crossed systematically, so this needn't be a workable etch, and one step's rate isn't a film's etch rate.", "cluster_smiles": "C=C(C)C(=O)OC[Si:1](C)(C)[O:2]CC", "etchant_smiles": "[OH3+:3]", "numbered_atoms": "1 is the centre, 2 leaves it, and 3 or an atom like it attacks. Protons on N, O, S and halogens are free to move, so the names are of the starting forms.", "total_charge": 1, "method": {"search": "A learned potential (OrbMol-v2), with a correction for the solvent that we fitted to DFT, searched at random for the complexes, intermediates and saddles, with protons passing directly or by way of the other molecules. It kept only paths on which the named etchant breaks the named bond, though a water may bind the centre too, and which leave the cluster's other bonds whole. So an attack by another of the molecules, on another bond or on a capping group may be faster. Most of that search ran on a quicker network that we taught to copy the potential, which then refined the lowest. All structures are closed shells, so no path by way of radicals, or of the solid's own electrons and holes, was searched.", "structures_and_vibrations": "B3LYP-D4 in PySCF, in a C-PCM continuum of water with SMD's radii (but at least 2 Å for metals), then converged the lowest candidates, followed each saddle downhill to both its ends by relaxations in short steps, and gave the vibrations, by differences of its forces. Its basis is def2-SVP on H to F, and def2-TZVP on heavier atoms without the main groups' f functions, with diffuse functions on N, chalcogens and halogens. Every structure, vibration and energy here is from DFT or beyond. ", "energies": "Final energies are single points by PySCF, in the def2-TZVPD basis with density fitting, in SMD's continuum of water at 25 °C, with SMD18's radii for Br and I and at least 2 Å for each metal. Elements past Kr have def2's scalar-relativistic core potentials, and there is no other relativity, no spin–orbit coupling and no counterpoise correction. The second continuum is C-PCM, with 1.2 times the van der Waals radii (1.32 Å for H, and at least 2.4 Å for metals) and no surface tensions. The values in a vacuum are on the same structures. There most ions with two or more negative charges don't bind their last electrons, which only the basis holds in. CCSD(T) is a composite estimate of its basis limit in a vacuum, with ωB97M-V's solvation energy added: Hartree–Fock in quadruple zeta, MP2's correlation extrapolated from triple and quadruple zeta (both by PySCF), and Psi4's DLPNO-CCSD(T) less its local MP2 in triple zeta, with its normal cut-offs, but for a tight one on pairs and looser ones on triples. The bases are jun-cc-pV(n+d)Z for H, B to F and Al to Cl, cc-pwCVnZ for the d block, and aug-cc-pwCVnZ less its highest diffuse shell for the heavier p block, with core potentials from Cu on. The d block's outer cores and the heavier p block's d shells are correlated, and other cores are frozen. On 14 small reactions of ours, the local approximation was 0.014 eV (0.6% of their mean size) from canonical CCSD(T) on average, and at most 0.04 eV (3%), and bound every complex a little too weakly.", "charges_and_bond_orders": "Charges, Wiberg's bond orders (both in intrinsic atomic orbitals) and frontier levels are ωB97M-V's in SMD. Atoms are numbered by their lines in that point's own structure, and angles are in degrees.", "free_energies": "A free energy adds to each method's energy the zero-point and thermal terms of a rigid rotor and harmonic oscillator, with Grimme's free-rotor entropy for soft modes, at 1 mol/L. Each state is the lowest arrangement that was found for it, with no symmetry number or entropy of conformers, so values are for one bond. Changes of conformer and of hydrogen bonds, the moves of protons away from an intermediate's centre or within the reactants' and products' complexes, and a metal's uptake of water are all taken to be fast.", "barriers_and_rates": "The barrier is the largest rise in free energy along the path, from the separate reactants, their complex, or any intermediate that is reached before that rise's top. B3LYP-D4, with estimated thermal terms, judges which minima off the path are so reached. But where such a minimum seemed deep enough to raise the barrier, and its way in lay within about 30 kJ/mol of that top, ωB97M-V at 25 °C settles it for all methods. Every method's barrier is along the path that is lowest by ωB97M-V, which needn't be its own lowest. Rates are Eyring's, with no tunnelling or recrossing. The continuum is that of pure water at 25 °C at every temperature, which is a rough stand-in for a hot or concentrated bath, and its own entropy is counted in the energy. Bringing molecules together costs a gas's entropy here, so a barrier from the separate reactants probably grows too fast with temperature, by roughly 15 kJ/mol in 100 K, and these rates give no reliable activation energy."}, "known_errors": "These calculations missed their check against measurements, in every method. On 31 measured rates of molecules in water, ωB97M-V's barriers are 13 kJ/mol (17%) off on average, which is over a hundredfold in rate. It orders 49 of 53 clearly different pairs of molecules' rates rightly, but its differences are about as far off as the measured ones are large. Against 19 etch rates of Si, Ge and their compounds, each taken as one site's barrier, it's 27 kJ/mol (30%) off, and orders only 16 of 21 clear pairs rightly, so it doesn't predict selectivities. Its 22 activation energies are 30 kJ/mol (51%) too low on average. No molecule tested an oxidation, fluoride's attack on Si, or any bond of Si or Ge but Si–O, and nothing tested HfO₂, ZrO₂, a low-k film or any III–V compound but AlN. For Si–O bonds, ωB97M-V's barriers are 13 kJ/mol (19%) too high on average for four methylsiloxanes with H₃O⁺ and OH⁻, but 30 (30%) too low against six etch rates of silica. Water's own path also runs in such a bath, so a barrier above water's doesn't mean that this etchant slows the step. In our own tests, three new searches in place of the one, with an earlier and less thorough way of following them up, moved 102 barriers by 4 kJ/mol (6%) on average, 13 of them by over 10, and by at most 26. Converging and vibrating the structures again in a triple-zeta basis on every atom moved 21 smaller cases' barriers by 1.2 kJ/mol (1.4%) on average, and by at most 4. The forces leave out the grid's response. Adding it, on a finer grid, moved 34 structures' free energies by 0.3 kJ/mol on average (0.4% of a typical barrier), and by at most 3.", "separate_reactants": {"about": "The zero of every level is the cluster alone at 1 mol/L, and the etchant together with its waters at 1 mol/L, each in the continuum.", "cluster": {"centre": "Si8", "centre's_charge": 1.57, "centre's_neighbours": [{"atoms": "Si8–O11", "group": "O(C), which leaves", "length_ang": 1.664, "bond_order": 0.74, "charge": -0.75, "hydrogen_bonds_accepted": 0}, {"atoms": "Si8–C7", "group": "CH₂(O)", "length_ang": 1.9, "bond_order": 0.76, "charge": -0.47, "angle_from_the_leaving_atom": 108}, {"atoms": "Si8–C9", "group": "CH₃", "length_ang": 1.861, "bond_order": 0.83, "charge": -0.92, "angle_from_the_leaving_atom": 112}, {"atoms": "Si8–C10", "group": "CH₃", "length_ang": 1.856, "bond_order": 0.86, "charge": -0.9, "angle_from_the_leaving_atom": 106}], "highest_filled_eV": -9.72, "lowest_empty_eV": 0.772}, "etchant_with_its_waters": {"molecules": "H₃O⁺ + 3 H₂O", "highest_filled_eV": -12.24, "imaginary_modes_counted_as_real_per_cm": ["30i"]}}, "mechanism": "associative: the centre takes a new group, and the bond breaks afterwards", "lowest_path_found": [{"point": "the reactants' complex", "molecules": "SiC₉H₁₈O₃ + H₃O⁺ + 3 H₂O", "free_energy_at_25_C_kJ_per_mol": {"ωB97M-V": 20.4, "PBE0-D3(BJ)": 12.7, "r²SCAN-D4": 13.8, "LC-ωPBE-D3(BJ)": 19.9, "ωB97M-V in C-PCM": 23.0}, "energy_without_thermal_terms_by_ωB97M-V_kJ_per_mol": -53.9, "centre": "Si8", "centre's_charge": 1.56, "centre's_neighbours": [{"atoms": "Si8–O11", "group": "O(C), which leaves", "length_ang": 1.681, "bond_order": 0.7, "charge": -0.7, "hydrogen_bonds_accepted": 1}, {"atoms": "Si8–C7", "group": "CH₂(O)", "length_ang": 1.899, "bond_order": 0.77, "charge": -0.47, "angle_from_the_leaving_atom": 108}, {"atoms": "Si8–C9", "group": "CH₃", "length_ang": 1.856, "bond_order": 0.86, "charge": -0.91, "angle_from_the_leaving_atom": 110}, {"atoms": "Si8–C10", "group": "CH₃", "length_ang": 1.853, "bond_order": 0.87, "charge": -0.9, "angle_from_the_leaving_atom": 106}]}, {"point": "saddle 1", "what": "Between the two ends of its descents, Si8–O15 forms and H36 moves from O16 to O11.", "unstable_mode_per_cm": "74i", "that_mode_mostly_changes": ["Si8–O15"], "free_energy_at_25_C_kJ_per_mol": {"ωB97M-V": 63.5, "PBE0-D3(BJ)": 69.3, "r²SCAN-D4": 69.1, "LC-ωPBE-D3(BJ)": 69.2, "ωB97M-V in C-PCM": 64.6}, "energy_without_thermal_terms_by_ωB97M-V_kJ_per_mol": -11.1, "centre": "Si8", "centre's_charge": 1.5, "centre's_neighbours": [{"atoms": "Si8–O11", "group": "OH(C), which leaves", "length_ang": 1.816, "bond_order": 0.49, "charge": -0.57, "hydrogen_bonds_accepted": 0}, {"atoms": "Si8–C7", "group": "CH₂(O)", "length_ang": 1.904, "bond_order": 0.82, "charge": -0.44, "angle_from_the_leaving_atom": 94}, {"atoms": "Si8–C9", "group": "CH₃", "length_ang": 1.859, "bond_order": 0.88, "charge": -0.88, "angle_from_the_leaving_atom": 97}, {"atoms": "Si8–C10", "group": "CH₃", "length_ang": 1.858, "bond_order": 0.89, "charge": -0.88, "angle_from_the_leaving_atom": 99}, {"atoms": "Si8–O15", "group": "OH₂", "length_ang": 2.479, "bond_order": 0.15, "charge": -0.77, "hydrogen_bonds_accepted": 0, "angle_from_the_leaving_atom": 177}], "other_changing_bonds": [{"atoms": "O11–H36", "length_ang": 1.053, "bond_order": 0.59}, {"atoms": "O16–H36", "length_ang": 1.447, "bond_order": 0.23}]}, {"point": "intermediate 1", "what": "an adduct", "molecules": "SiC₉H₂₁O₄⁺ + 3 H₂O", "free_energy_at_25_C_kJ_per_mol": {"ωB97M-V": 50.4, "PBE0-D3(BJ)": 58.4, "r²SCAN-D4": 57.3, "LC-ωPBE-D3(BJ)": 56.6, "ωB97M-V in C-PCM": 53.3}, "energy_without_thermal_terms_by_ωB97M-V_kJ_per_mol": -27.7, "centre": "Si8", "centre's_charge": 1.48, "centre's_neighbours": [{"atoms": "Si8–O11", "group": "OH(C), which leaves", "length_ang": 1.892, "bond_order": 0.42, "charge": -0.56, "hydrogen_bonds_accepted": 0}, {"atoms": "Si8–C7", "group": "CH₂(O)", "length_ang": 1.913, "bond_order": 0.8, "charge": -0.44, "angle_from_the_leaving_atom": 95}, {"atoms": "Si8–C9", "group": "CH₃", "length_ang": 1.868, "bond_order": 0.87, "charge": -0.88, "angle_from_the_leaving_atom": 95}, {"atoms": "Si8–C10", "group": "CH₃", "length_ang": 1.866, "bond_order": 0.87, "charge": -0.88, "angle_from_the_leaving_atom": 94}, {"atoms": "Si8–O17", "group": "OH₂", "length_ang": 2.105, "bond_order": 0.29, "charge": -0.72, "hydrogen_bonds_accepted": 0, "angle_from_the_leaving_atom": 176}]}, {"point": "saddle 2", "what": "Between the two ends of its descents, Si8–O11 breaks and H36 moves from O14 to O15.", "unstable_mode_per_cm": "440i", "that_mode_mostly_changes": ["O14–H36", "O15–H36"], "free_energy_at_25_C_kJ_per_mol": {"ωB97M-V": 64.2, "PBE0-D3(BJ)": 67.3, "r²SCAN-D4": 65.0, "LC-ωPBE-D3(BJ)": 69.2, "ωB97M-V in C-PCM": 66.8}, "energy_without_thermal_terms_by_ωB97M-V_kJ_per_mol": 3.2, "centre": "Si8", "centre's_charge": 1.53, "centre's_neighbours": [{"atoms": "Si8–O11", "group": "OH(C), which leaves", "length_ang": 2.659, "bond_order": 0.1, "charge": -0.63, "hydrogen_bonds_accepted": 0}, {"atoms": "Si8–C7", "group": "CH₂(O)", "length_ang": 1.905, "bond_order": 0.81, "charge": -0.44, "angle_from_the_leaving_atom": 79}, {"atoms": "Si8–C9", "group": "CH₃", "length_ang": 1.856, "bond_order": 0.87, "charge": -0.9, "angle_from_the_leaving_atom": 81}, {"atoms": "Si8–C10", "group": "CH₃", "length_ang": 1.855, "bond_order": 0.88, "charge": -0.89, "angle_from_the_leaving_atom": 82}, {"atoms": "Si8–O14", "group": "OH", "length_ang": 1.775, "bond_order": 0.56, "charge": -0.76, "hydrogen_bonds_accepted": 1, "angle_from_the_leaving_atom": 175}], "other_changing_bonds": [{"atoms": "O14–H36", "length_ang": 1.209, "bond_order": 0.41}, {"atoms": "O15–H36", "length_ang": 1.204, "bond_order": 0.42}]}, {"point": "the products' complex", "molecules": "SiC₇H₁₄O₃ + C₂H₇O⁺ + 3 H₂O", "free_energy_at_25_C_kJ_per_mol": {"ωB97M-V": 18.3, "PBE0-D3(BJ)": 10.3, "r²SCAN-D4": 10.3, "LC-ωPBE-D3(BJ)": 18.2, "ωB97M-V in C-PCM": 15.1}, "energy_without_thermal_terms_by_ωB97M-V_kJ_per_mol": -54.2, "centre": "Si8", "centre's_charge": 1.58, "centre's_neighbours": [{"atoms": "Si8–O11", "group": "OH₂(C), which leaves", "length_ang": 3.681, "bond_order": 0, "charge": -0.47, "hydrogen_bonds_accepted": 0}, {"atoms": "Si8–C7", "group": "CH₂(O)", "length_ang": 1.899, "bond_order": 0.77, "charge": -0.47}, {"atoms": "Si8–C9", "group": "CH₃", "length_ang": 1.855, "bond_order": 0.86, "charge": -0.91}, {"atoms": "Si8–C10", "group": "CH₃", "length_ang": 1.856, "bond_order": 0.85, "charge": -0.91}, {"atoms": "Si8–O15", "group": "OH", "length_ang": 1.678, "bond_order": 0.72, "charge": -0.85, "hydrogen_bonds_accepted": 1}]}], "barrier": {"at_25_C_kJ_per_mol": {"ωB97M-V": 64.2, "PBE0-D3(BJ)": 69.3, "r²SCAN-D4": 69.1, "LC-ωPBE-D3(BJ)": 69.2, "ωB97M-V in C-PCM": 66.8}, "range_over_the_methods_kJ_per_mol": 5.1, "that_range_as_percent_of_ωB97M-V's_barrier": 8, "by_ωB97M-V_it_runs": "from the separate reactants to saddle 2", "its_parts_by_ωB97M-V_kJ_per_mol": {"energy_in_a_vacuum": -65.3, "the_continuum": 68.5, "zero_point_energy": 4.1, "thermal_enthalpy": -0.8, "minus_T_times_entropy": 57.8}, "the_same_rise_by_the_structures'_B3LYP-D4_kJ_per_mol": 72.7}, "rates": [{"celsius": 25, "barrier_by_ωB97M-V_kJ_per_mol": 64.2, "log10_of_the_rate_per_second_with_1_mol_per_L_of_etchant": {"ωB97M-V": 1.5, "PBE0-D3(BJ)": 0.6, "r²SCAN-D4": 0.7, "LC-ωPBE-D3(BJ)": 0.7, "ωB97M-V in C-PCM": 1.1}, "log10_of_the_dilute_rate_constant_from_the_separate_reactants_by_ωB97M-V_L_per_mol_s": 1.5}, {"celsius": 80, "barrier_by_ωB97M-V_kJ_per_mol": 75.0, "log10_of_the_rate_per_second_with_1_mol_per_L_of_etchant": {"ωB97M-V": 1.8, "PBE0-D3(BJ)": 0.9, "r²SCAN-D4": 1.0, "LC-ωPBE-D3(BJ)": 0.9, "ωB97M-V in C-PCM": 1.4}}, {"celsius": 160, "barrier_by_ωB97M-V_kJ_per_mol": 91.5, "log10_of_the_rate_per_second_with_1_mol_per_L_of_etchant": {"ωB97M-V": 1.9, "PBE0-D3(BJ)": 1.2, "r²SCAN-D4": 1.3, "LC-ωPBE-D3(BJ)": 1.2, "ωB97M-V in C-PCM": 1.7}}], "net_reaction": {"about": "That bond's reaction with the neutral reagent, between separate molecules in the continuum with no explicit water, each at 1 mol/L but for water, which is pure. Against eight measured equilibria, ωB97M-V's net reactions are 28 kJ/mol (109%) too favourable for the four in which HF replaces a borate's OH, and 6 (47%) off on average for the rest.", "smiles": "C=C(C)C(=O)OC[Si](C)(C)OCC + O >> C=C(C)C(=O)OC[Si](C)(C)O + CCO", "free_energy_at_25_C_kJ_per_mol": {"ωB97M-V": -10.7, "PBE0-D3(BJ)": -10.9, "r²SCAN-D4": -11.4, "LC-ωPBE-D3(BJ)": -10.0, "CCSD(T)": -9.6, "ωB97M-V in C-PCM": -12.3}, "energy_without_thermal_terms_by_ωB97M-V_kJ_per_mol": 1.1}, "other_saddles_or_held_points": {"about": "These are the structures' own B3LYP-D4 energies, with no thermal terms, above the reactants' complex. None is on the paths above.", "list": [{"between": ["the reactants' complex", "the products' complex"], "is_a_saddle": true, "energy_kJ_per_mol": 84.4, "changing_bonds_ang": ["Si–O 2.64", "O–H 1.15", "O–H 1.28"]}]}, "starts_in_the_search": 9001, "series": ["C=C(C)C(=O)OC[Si:1](C)(C)[O:2]CC with each etchant"], "structures_ang": {"the separate cluster": ["C -2.822 1.627 2.125", "C -1.505 1.673 1.869", "C -0.457 1.870 2.931", "C -1.062 1.504 0.450", "O -1.809 1.321 -0.501", "O 0.264 1.576 0.332", "C 0.891 1.291 -0.946", "Si 1.550 -0.491 -0.941", "C 2.206 -0.870 -2.641", "C 2.817 -0.674 0.404", "O 0.296 -1.504 -0.526", "C -0.817 -1.817 -1.373", "C -1.989 -2.277 -0.529", "H -3.198 1.737 3.145", "H -3.552 1.479 1.325", "H 0.143 2.773 2.735", "H -0.926 1.968 3.920", "H 0.246 1.021 2.957", "H 0.182 1.484 -1.764", "H 1.723 2.006 -1.035", "H 3.015 -0.168 -2.905", "H 2.615 -1.893 -2.683", "H 1.416 -0.782 -3.403", "H 3.205 -1.704 0.442", "H 3.665 0.007 0.224", "H 2.385 -0.431 1.388", "H -1.099 -0.932 -1.969", "H -0.515 -2.608 -2.082", "H -2.842 -2.538 -1.175", "H -2.309 -1.482 0.163", "H -1.719 -3.167 0.063"], "the reactants' complex": ["C 0.152 2.534 -3.035", "C 1.010 1.937 -2.191", "C 2.350 1.394 -2.605", "C 0.617 1.817 -0.758", "O -0.526 1.993 -0.331", "O 1.638 1.491 0.017", "C 1.453 1.253 1.439", "Si 1.315 -0.608 1.791", "C 2.912 -1.446 1.352", "C 0.780 -0.835 3.550", "O 0.072 -1.228 0.844", "C 0.133 -1.552 -0.564", "C -0.305 -2.985 -0.791", "O -2.368 -0.867 1.566", "O -2.171 1.670 1.879", "O -2.814 1.146 -1.738", "O -3.636 -1.156 -0.616", "H 0.401 2.649 -4.093", "H -0.805 2.932 -2.691", "H 2.488 1.501 -3.690", "H 3.170 1.924 -2.094", "H 2.443 0.329 -2.339", "H 2.355 1.661 1.918", "H 0.586 1.817 1.806", "H 3.715 -1.078 2.012", "H 3.208 -1.241 0.312", "H 2.831 -2.537 1.482", "H -0.198 -0.361 3.728", "H 0.701 -1.905 3.800", "H 1.513 -0.374 4.233", "H 1.158 -1.392 -0.930", "H -0.527 -0.849 -1.094", "H -0.285 -3.213 -1.869", "H -1.332 -3.143 -0.425", "H 0.366 -3.688 -0.274", "H -1.398 -1.075 1.322", "H -2.372 0.147 1.733", "H -2.584 1.110 -2.679", "H -2.980 2.169 1.689", "H -1.552 1.878 1.143", "H -1.999 1.465 -1.293", "H -3.331 -0.347 -1.113", "H -2.913 -1.024 0.697", "H -3.270 -1.914 -1.099"], "saddle 1": ["C -2.921 -1.359 -0.222", "C -2.353 -1.541 0.983", "C -2.746 -2.633 1.939", "C -1.220 -0.680 1.421", "O -0.478 -0.983 2.347", "O -1.081 0.445 0.718", "C 0.088 1.284 0.917", "Si 1.563 0.686 -0.128", "C 2.628 1.990 -0.917", "C 2.210 -1.020 0.217", "O 0.538 0.314 -1.581", "C 0.911 -0.553 -2.694", "C -0.074 -1.694 -2.821", "O -3.032 2.173 -0.452", "O 2.872 1.279 1.892", "O -1.172 1.944 -2.396", "O 1.645 -0.077 3.915", "H -3.729 -2.014 -0.557", "H -2.590 -0.574 -0.904", "H -1.908 -3.328 2.109", "H -3.598 -3.203 1.544", "H -3.022 -2.217 2.921", "H -0.224 2.278 0.568", "H 0.313 1.354 1.986", "H 3.435 2.363 -0.274", "H 3.075 1.567 -1.832", "H 1.995 2.838 -1.223", "H 3.113 -1.221 -0.382", "H 2.469 -1.142 1.277", "H 1.451 -1.774 -0.043", "H 1.929 -0.911 -2.499", "H 0.935 0.078 -3.594", "H 0.216 -2.334 -3.669", "H -0.085 -2.306 -1.906", "H -1.092 -1.316 -3.004", "H -0.191 1.011 -1.886", "H -3.033 3.024 0.012", "H -2.562 1.559 0.144", "H 2.852 2.225 2.103", "H 2.494 0.825 2.688", "H -0.761 2.804 -2.576", "H -1.873 2.114 -1.710", "H 2.123 -0.875 4.188", "H 0.891 -0.403 3.377"], "intermediate 1": ["C -3.431 -1.894 0.195", "C -2.856 -1.219 -0.814", "C -3.146 -1.478 -2.266", "C -1.860 -0.147 -0.538", "O -1.277 0.457 -1.440", "O -1.637 0.096 0.743", "C -0.667 1.100 1.115", "Si 1.182 0.637 0.959", "C 2.093 0.140 2.513", "C 2.148 1.098 -0.569", "O 0.875 -1.138 0.380", "C 0.357 -2.244 1.171", "C 1.345 -3.390 1.205", "O 0.599 -1.641 -2.139", "O -0.729 3.122 -2.053", "O 0.456 4.463 -0.005", "O 1.367 2.624 1.631", "H -4.159 -2.684 -0.010", "H -3.194 -1.683 1.239", "H -2.233 -1.780 -2.803", "H -3.522 -0.569 -2.763", "H -3.896 -2.274 -2.373", "H -0.870 2.019 0.549", "H -0.884 1.304 2.172", "H 2.937 0.823 2.695", "H 1.428 0.196 3.390", "H 2.495 -0.881 2.449", "H 1.591 1.836 -1.165", "H 2.376 0.236 -1.209", "H 3.100 1.565 -0.269", "H -0.601 -2.544 0.726", "H 0.157 -1.845 2.173", "H 2.295 -3.082 1.668", "H 1.550 -3.762 0.189", "H 0.922 -4.218 1.795", "H 0.829 -1.343 -0.616", "H 1.395 -1.453 -2.662", "H -0.032 -0.933 -2.367", "H -0.871 2.187 -1.789", "H -0.161 3.076 -2.838", "H 0.049 3.993 -0.779", "H 1.157 5.018 -0.381", "H 2.270 2.865 1.892", "H 1.054 3.347 1.000"], "saddle 2": ["C 2.884 -1.233 0.836", "C 2.624 -1.252 -0.482", "C 3.689 -1.231 -1.544", "C 1.219 -1.312 -0.976", "O 0.956 -1.383 -2.177", "O 0.303 -1.293 -0.023", "C -1.104 -1.420 -0.336", "Si -2.001 0.220 -0.705", "C -0.958 1.703 -1.097", "C -3.610 0.464 0.186", "O -1.010 0.702 1.714", "C -1.134 -0.220 2.796", "C -0.978 0.450 4.153", "O -2.600 -0.246 -2.310", "O -1.103 -1.369 -3.829", "O 1.540 1.727 1.743", "O 2.660 2.102 -0.755", "H 3.915 -1.192 1.196", "H 2.087 -1.257 1.581", "H 3.640 -2.135 -2.171", "H 3.559 -0.368 -2.217", "H 4.686 -1.174 -1.087", "H -1.545 -1.876 0.559", "H -1.227 -2.131 -1.165", "H -0.033 1.396 -1.610", "H -0.688 2.288 -0.209", "H -1.521 2.354 -1.787", "H -3.469 0.846 1.205", "H -4.160 -0.489 0.235", "H -4.232 1.181 -0.376", "H -0.394 -1.033 2.681", "H -2.134 -0.672 2.705", "H -1.736 1.238 4.293", "H 0.020 0.905 4.258", "H -1.100 -0.292 4.960", "H -1.893 -0.815 -3.109", "H -0.086 1.047 1.693", "H -3.199 0.366 -2.769", "H -1.420 -2.267 -4.028", "H -0.292 -1.468 -3.252", "H 1.516 2.597 2.169", "H 1.954 1.884 0.862", "H 3.504 1.633 -0.850", "H 2.869 3.027 -0.958"], "the products' complex": ["C 2.560 0.551 -2.284", "C 1.692 -0.429 -1.983", "C 2.106 -1.831 -1.629", "C 0.236 -0.102 -2.005", "O -0.235 1.014 -2.212", "O -0.526 -1.164 -1.775", "C -1.966 -1.003 -1.658", "Si -2.453 -0.825 0.170", "C -2.030 -2.390 1.071", "C -4.239 -0.333 0.269", "O 0.979 0.011 1.205", "C 1.270 -0.611 2.492", "C 2.695 -1.116 2.501", "O 0.459 3.291 -0.920", "O -1.480 0.362 0.849", "O -1.869 2.949 0.499", "O 2.174 2.186 0.838", "H 2.219 1.555 -2.543", "H 3.637 0.364 -2.277", "H 1.727 -2.116 -0.635", "H 3.201 -1.916 -1.625", "H 1.699 -2.559 -2.349", "H -2.396 -1.923 -2.079", "H -2.298 -0.153 -2.270", "H -0.956 -2.619 0.974", "H -2.600 -3.239 0.660", "H -2.266 -2.301 2.144", "H -4.409 0.639 -0.224", "H -4.565 -0.251 1.319", "H -4.874 -1.084 -0.229", "H 0.543 -1.427 2.594", "H 1.087 0.132 3.282", "H 2.854 -1.861 1.707", "H 3.410 -0.290 2.364", "H 2.903 -1.591 3.473", "H 1.620 2.675 0.173", "H 0.697 4.051 -1.472", "H 0.308 2.534 -1.535", "H -2.637 3.162 -0.053", "H -0.041 0.176 1.065", "H -1.082 3.212 -0.037", "H -1.676 1.333 0.688", "H 3.025 2.023 0.400", "H 1.496 0.914 1.056"]}, "run_times": ["search by a learned potential (OrbMol-v2) plus a model of solvation (44 atoms): 1,252 s on 32 vCPUs (AMD EPYC).", "convergence of saddles, with the descents to their ends, by B3LYP-D4 in C-PCM water, in PySCF, 3 runs (44 atoms): 1,697 to 3,500 s each on 16 vCPUs (AMD EPYC, Intel Xeon).", "relaxation of the lowest candidates by B3LYP-D4 in C-PCM water, in PySCF, 4 runs (44 atoms): 175 to 1,441 s each on 16 vCPUs (AMD EPYC, Intel Xeon).", "vibrations by B3LYP-D4 in C-PCM water, in PySCF, 10 runs (44 atoms): 937 to 1,730 s each on 32 vCPUs (AMD EPYC, Intel Xeon).", "def2-TZVPD single points in PySCF, in four functionals in SMD water, and in ωB97M-V also in C-PCM and a vacuum, 7 runs (44 atoms): 855 to 1,287 s each on 16 vCPUs (AMD EPYC, Intel Xeon).", "search by a learned potential (OrbMol-v2) plus a model of solvation, 4 runs (13 to 31 atoms): 109 to 754 s each on 16 vCPUs (AMD EPYC, Intel Xeon).", "relaxation of the lowest candidates by B3LYP-D4 in C-PCM water, in PySCF, 2 runs (25 to 31 atoms): 295 to 409 s each on 8 vCPUs (AMD EPYC, Intel Xeon).", "vibrations by B3LYP-D4 in C-PCM water, in PySCF, 2 runs (25 to 31 atoms): 526 to 1,185 s each on 16 vCPUs (AMD EPYC).", "relaxation of the lowest candidates by B3LYP-D4 in C-PCM water, in PySCF, 3 runs (3 to 13 atoms): 17 to 107 s each on 4 vCPUs (AMD EPYC).", "vibrations by B3LYP-D4 in C-PCM water, in PySCF, 3 runs (3 to 13 atoms): 7 to 149 s each on 4 vCPUs (AMD EPYC, Intel Xeon).", "search by a learned potential (OrbMol-v2) plus a model of solvation, 2 runs (3 to 9 atoms): 10 to 18 s each on 4 vCPUs (AMD EPYC).", "def2-TZVPD single points in PySCF, in four functionals in SMD water, and in ωB97M-V also in C-PCM and a vacuum (31 atoms): 667 s on 8 vCPUs (AMD EPYC).", "def2-TZVPD single points in PySCF, in four functionals in SMD water, and in ωB97M-V also in C-PCM and a vacuum, 4 runs (3 to 25 atoms): 18 to 744 s each on 4 vCPUs (AMD EPYC, Intel Xeon)."]}